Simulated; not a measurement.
{"formula": "LuAgSi", "space_group": "P-62m", "property": "core-level shift in X-ray photoemission", "of": {"line": "Si 2p", "reference": "silicon, in space group 227"}, "method": {"name": "r²SCAN without spin–orbit coupling, with a core electron lifted to the Fermi level on one atom in a supercell of 81 atoms, and the valence electrons relaxed (ΔSCF). Our own script subtracts the reference crystal's result", "program": "VASP 6.6.1, with our DFT code and pydefect 0.10.1 for a charged supercell's images", "known_error": "In our tests on 43 lines of metals it missed the measured shifts by 0.3 eV on average, and Pd's and Pt's in intermetallics were about 0.6 too high."}, "notes": ["The reference is counted from its valence band's top, so the shift is higher than it would be from its Fermi level, by up to its gap. The reference's hole is corrected for its periodic images, and that is subtracted with it.", "The sites of Si are numbered as the structure lists them, and a value without a site is the mean over its atoms.", "A positive shift is a higher binding energy than the reference's. The initial-state part is from the level's depth in the ground state, and the screening part is positive where the hole is screened less well than in the reference. Satellites, vibrations and surfaces are left out.", "The level's depth is from the crystal's own cell, and the screening part from two runs of the supercell with the same settings, with the hole and without. There the hole's atom is a species of its own, and the others may have softer PAW files.", "The reference was calculated at its measured structure."], "caution": "The crystal's structure or ground state is in some doubt; see the notes after the results.", "values": {"binding_energy_from_the_fermi_level_eV": 98.41, "binding_energy_shift_eV": -0.38, "initial_state_part_eV": 0.0, "screening_part_eV": -0.38, "binding_energy_from_the_fermi_level_by_site_eV": {"Si1": 98.56, "Si2": 98.33}, "binding_energy_shift_by_site_eV": {"Si1": -0.23, "Si2": -0.46}, "initial_state_part_by_site_eV": {"Si1": 0.28, "Si2": -0.14}, "screening_part_by_site_eV": {"Si1": -0.51, "Si2": -0.32}, "counted_from": "the Fermi level", "reference_counted_from": "the valence band's top"}, "structure": {"cell": {"a": 6.908, "c": 4.108}, "sites": [["Lu", "3f", 0.4188, 0, 0], ["Ag", "3g", 0.7488, 0, 0.5], ["Si", "1a", 0, 0, 0], ["Si", "2d", "1/3", "2/3", 0.5]], "relaxed_in": "r²SCAN", "starting_structure": "a calculated one from the Materials Project"}, "ground_state": {"method": "r²SCAN", "program": "our DFT code", "energy_above_hull_meV_per_atom": 0, "magnetic_order": "none"}, "notes_on_the_results": {"notes": ["The remaining notes are on the crystal's structure and ground state.", "Learned potentials relaxed some other structures of this formula and put them higher, and DFT didn't calculate them, so one may still be lower."]}, "run_times": {"this_property": ["Our DFT code, r²SCAN DFPT permittivity and Born charges with their ground state (2 atoms, 9×9×9 k-mesh, further k-points of its own for the field's response): 3 s on 4 vCPUs (AMD EPYC).", "pydefect, image-charge correction: 2 s on 4 vCPUs (AMD EPYC).", "Its runs, timed or not, include those on its reference."]}}